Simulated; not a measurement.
{"formula": "C15H16N5O3", "space_group": "P-1", "property": "Bader charges", "method": {"name": "r²SCAN+rVV10, with Bader's analysis of the density", "program": "our DFT code", "known_error": "In our tests on over 100 crystals, our DFT code's and VASP's mean charges of an element differed by 0.01 e in the median, and by about 0.3 e at most, in perchlorates, where our DFT code's match a calculation with all the electrons."}, "notes": ["Sites are numbered by element in the order of the structure's list, and are given only where an element's atoms differ by 0.05 e or more.", "A Bader charge is not an oxidation state: in a salt it's usually smaller, and in an alloy it also counts how the atoms share the space.", "Our own script averages the atoms' charges, and gives any maximum of the density on a bond between two like atoms of a non-metal or metalloid to those atoms.", "The remaining notes are on the crystal's structure and ground state.", "r²SCAN+rVV10 can choose the wrong magnetic order, or give one to a crystal that really has none."], "caution": "The crystal's structure or ground state is in some doubt; see the notes after the results.", "values": {"mean_charges_e": {"C": 0.37, "H": 0.15, "O": -1.23, "N": -0.86}, "charges_of_unlike_sites_e": {"C1": -0.04, "C2": -0.04, "C3": 0.51, "C4": 0.53, "C5": -0.03, "C6": -0.04, "C7": -0.01, "C8": 0.53, "C9": -0.03, "C10": -0.02, "C11": 0.55, "C12": 1.16, "C13": 0.31, "C14": 1.94, "C15": 0.31, "H1": 0.05, "H2": 0.08, "H3": 0.07, "H4": 0.09, "H5": 0.08, "H6": 0.09, "H7": 0.04, "H8": 0.11, "H9": 0.64, "H10": 0.09, "H11": 0.07, "H12": 0.07, "H13": 0.63, "H14": 0.08, "H15": 0.08, "H16": 0.12, "N1": -1.31, "N2": -0.68, "N3": -0.69, "N4": -0.82, "N5": -0.82}, "mean_basin_volumes_Å3": {"C": 9.4, "H": 5.7, "O": 17.2, "N": 11.8}}, "structure": {"cell": {"a": 6.508, "b": 10.251, "c": 10.575, "alpha": 85.89, "beta": 81.06, "gamma": 86.27}, "sites": [["C", "2i", 0.0076, 0.0691, 0.1071], ["C", "2i", 0.0506, 0.1234, 0.4459], ["C", "2i", 0.1462, 0.921, 0.5578], ["C", "2i", 0.1791, 0.9833, 0.9086], ["C", "2i", 0.1851, 0.0524, 0.0167], ["C", "2i", 0.1963, 0.0449, 0.5038], ["C", "2i", 0.1863, 0.443, 0.8623], ["C", "2i", 0.1892, 0.5687, 0.8042], ["C", "2i", 0.2092, 0.3379, 0.7845], ["C", "2i", 0.2333, 0.3625, 0.6525], ["C", "2i", 0.2326, 0.492, 0.6022], ["C", "2i", 0.2575, 0.5217, 0.4619], ["C", "2i", 0.2543, 0.8065, 0.2461], ["C", "2i", 0.2995, 0.573, 0.2056], ["C", "2i", 0.3472, 0.3365, 0.1822], ["H", "2i", 0.0156, 0.1197, 0.1927], ["H", "2i", 0.0889, 0.2206, 0.4058], ["H", "2i", 0.1187, 0.8544, 0.3015], ["H", "2i", 0.1697, 0.4298, 0.9656], ["H", "2i", 0.1759, 0.6532, 0.862], ["H", "2i", 0.2085, 0.238, 0.8259], ["H", "2i", 0.199, 0.306, 0.1609], ["H", "2i", 0.2526, 0.2839, 0.5882], ["H", "2i", 0.2561, 0.7521, 0.6264], ["H", "2i", 0.2386, 0.811, 0.1452], ["H", "2i", 0.3312, 0.0905, 0.0308], ["H", "2i", 0.3505, 0.0789, 0.5048], ["H", "2i", 0.3304, 0.9231, 0.7492], ["H", "2i", 0.3937, 0.8551, 0.2584], ["H", "2i", 0.4201, 0.2566, 0.2357], ["H", "2i", 0.4469, 0.3637, 0.093], ["O", "2i", 0.2922, 0.8469, 0.6154], ["O", "2i", 0.3143, 0.595, 0.0897], ["O", "2i", 0.3564, 0.9709, 0.8221], ["N", "2i", 0.2109, 0.5936, 0.6773], ["N", "2i", 0.2499, 0.647, 0.4207], ["N", "2i", 0.2865, 0.4186, 0.3903], ["N", "2i", 0.2692, 0.6698, 0.2921], ["N", "2i", 0.3122, 0.4476, 0.2624]], "relaxed_in": "r²SCAN+rVV10", "starting_structure": "a measured one from the Crystallography Open Database"}, "ground_state": {"method": "r²SCAN+rVV10", "program": "our DFT code", "energy_above_hull_meV_per_atom": 259, "magnetic_order": "antiferromagnetic"}, "notes_on_the_results": {"notes": ["The remaining notes are on the crystal's structure and ground state.", "Its volume ends 8% smaller than in the measured structure from which it began. The calculation leaves out thermal and zero-point expansion.", "Where a spin is spread over several atoms, as here, the gap in r²SCAN+rVV10 was typically about half of HSE06's in our tests."]}, "run_times": {"this_property": ["Our DFT code, r²SCAN+rVV10 single point with Bader charges (78 atoms, 60 k-points, spin-polarised): 4.4 min on 16 vCPUs (Intel Xeon)."]}}